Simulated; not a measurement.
{"formula": "Na3Cr3TiSe8", "space_group": "R-3m", "property": "Bader charges", "method": {"name": "r²SCAN, with Bader's analysis of the density", "program": "our DFT code", "known_error": "In our tests on over 100 crystals, our DFT code's and VASP's mean charges of an element differed by 0.01 e in the median, and by about 0.3 e at most, in perchlorates, where our DFT code's match a calculation with all the electrons."}, "notes": ["A Bader charge is not an oxidation state: in a salt it's usually smaller, and in an alloy it also counts how the atoms share the space.", "Our own script averages the atoms' charges, and gives any maximum of the density on a bond between two like atoms of a non-metal or metalloid to those atoms.", "The remaining notes are on the crystal's structure and ground state.", "r²SCAN can choose the wrong magnetic order, or give one to a crystal that really has none."], "caution": "The crystal's structure or ground state is in some doubt; see the notes after the results.", "structure": {"cell": {"a": 7.405, "c": 20.745}, "sites": [["Na", "9d", 0.5, 0, 0.5], ["Cr", "9e", 0.5, 0, 0], ["Ti", "3a", 0, 0, 0], ["Se", "6c", 0, 0, 0.2664], ["Se", "18h", 0.165, 0.835, 0.5982]], "relaxed_in": "r²SCAN", "starting_structure": "a calculated one from the Alexandria database"}, "values": {"mean_charges_e": {"Na": 0.86, "Cr": 1.29, "Ti": 1.79, "Se": -1.03}, "mean_basin_volumes_Å3": {"Na": 9.6, "Cr": 10.7, "Ti": 9.7, "Se": 32.1}}, "ground_state": {"method": "r²SCAN", "program": "our DFT code", "energy_above_hull_meV_per_atom": 10, "magnetic_order": "ferromagnetic", "kind_of_order_is_decided_in_this_method": false}, "notes_on_the_results": {"notes": ["The remaining notes are on the crystal's structure and ground state.", "The magnetic order is undecided, since the lowest states are too close to rank with confidence.", "Without a U, the gap in r²SCAN of a compound with moments on an open d shell can be several times too narrow."]}, "run_times": {"this_property": ["Our DFT code, r²SCAN single point with Bader charges (15 atoms, 128 k-points, spin-polarised): 33 s on 16 vCPUs (Intel Xeon)."]}}